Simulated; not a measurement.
{"material": "amorphous Si₈₉Zr₁₁ oxynitride with 45% N", "family": "silicate glasses and oxynitrides", "design": {"base": "Si", "second": "Zr", "second_percent": 11, "third": null, "third_percent": 0, "fourth": null, "fourth_percent": 0, "nitrogen": 45}, "nominal_atomic_percent": {"N": 27.91, "O": 34.11, "Si": 33.81, "Zr": 4.18}, "method": "The learned potential PET-MAD-S 1.6 cooled 6 melts of about 100 atoms (starting temperature 3600 to 4300 K) at 80 to 95 K/ps, with its pressure corrected to DFT's, to 45% of their starting temperature, and then to 300 K in a few ps. r²SCAN+rVV10 then relaxed each glass's atoms and volume at 0 K. Springs kept the hot anions from pairing. So fast a quench leaves more disorder than a real glass has, and the composition may really crystallise or unmix. VASP then calculated the cells in r²SCAN+rVV10 at one k-point, without spin. A cell counts as relaxed if no force is over 0.15 eV/Å. A learned potential proposes how the ions follow a strain or a field, and directions in which it slides are pinned. That can leave one cell's modulus a fifth too high. The moduli are Voigt's averages, an upper bound. Neighbours are counted within 1.32 times the cation's usual distance to its three nearest anions, and their means are over the cations. The mean bond length averages each kind of bond's median. The formation energy is from the elements' crystals and molecules, whose runs had their own cutoff and k-meshes, with no correction. The electrons' responses are plain r²SCAN's. The spectrum is of independent electrons on a finer mesh, with the empty bands raised by HSE06's shift. Tauc's line is fitted where α is 30,000 to 200,000 per cm, and no gap is given where it ends well below the cells' lowest transitions. The index is at 633 nm, from ε∞ in a finite field, with that spectrum's dispersion.", "check_against_measurements": {"summary": "Against measurements on dense films and bulk glasses of oxides and oxynitrides, this method's mean error, and its root-mean-square error in a change, were: density 1% low and 5% (45 cases); Young's modulus 18% low and 21% (29 cases); index 1% high and 3% (34 cases); dielectric constant κ 3% low and 37% (76 cases); Tauc gap 13% low and 23% (31 cases, and 1 with no value). Over amorphous materials of all sorts, they were 1% high and 2% for 50 bond lengths, and 1% high and 13% for 53 coordination numbers. No formation energy or thermal conductivity was compared.", "properties": {"density": {"bar": "met", "least_change_taken_as_resolved": "12%"}, "Young's modulus": {"bar": "missed, with an error in a change of 21% (23% among films), against a bar of 11% and 64% for predicting no change", "least_change_taken_as_resolved": "26%"}, "refractive index": {"bar": "missed, with an error in a change of 4.1% among films, against a bar of 3.5% and 19% for predicting no change", "least_change_taken_as_resolved": "7%"}, "dielectric constant κ": {"bar": "missed, with an error in a change of 37% (45% among films), against a bar of 15% and 90% for predicting no change", "least_change_taken_as_resolved": "57%"}, "Tauc gap": {"bar": "missed, with an error in a change of 23%, against a bar of 9% and 39% for predicting no change", "least_change_taken_as_resolved": "26%"}, "mean bond length": {"bar": "missed, with an error in a change of 2.7% among films, against a bar of 2% and 22% for predicting no change", "least_change_taken_as_resolved": "4%"}, "mean coordination number": {"bar": "missed, with an error in a change of 13% (15% among films), against a bar of 10% and 69% for predicting no change", "least_change_taken_as_resolved": "17%"}}}, "density_g_per_cm3": {"mean": 3.003, "standard_error": 0.055, "cells": 6}, "youngs_modulus_gpa": {"mean": 134.873, "standard_error": 5.803, "cells": 6}, "refractive_index": {"mean": 1.837, "standard_error": 0.015, "cells": 4}, "static_dielectric_constant": {"mean": 7.751, "standard_error": 0.348, "cells": 4}, "tauc_gap_ev": {"mean": 3.948, "standard_error": 0.11, "cells": 4}, "mean_coordination": {"mean": 4.167, "standard_error": 0.032, "cells": 6}, "mean_bond_length_angstrom": {"mean": 1.743, "standard_error": 0.004, "cells": 6}, "formation_energy_ev_per_atom": {"mean": -2.07, "standard_error": 0.01, "cells": 6}, "reuss_lower_bound_on_youngs_modulus_gpa": 125.645, "neighbours": {"N": {"Si": {"number": 2.661, "median_distance_angstrom": 1.73}, "Zr": {"number": 0.375, "median_distance_angstrom": 2.159}}, "O": {"Si": {"number": 1.814, "median_distance_angstrom": 1.634}, "Zr": {"number": 0.343, "median_distance_angstrom": 2.035}}, "Si": {"N": {"number": 2.202, "median_distance_angstrom": 1.73}, "O": {"number": 1.823, "median_distance_angstrom": 1.634}}, "Zr": {"N": {"number": 2.52, "median_distance_angstrom": 2.159}, "O": {"number": 2.8, "median_distance_angstrom": 2.035}}}, "spectrum": {"note": "Near and below the gap it includes the defect states that so fast a quench leaves.", "photon_energy_ev": [2.9, 3.4, 3.9, 4.4, 4.9, 5.4, 5.9, 6.4, 6.9], "epsilon_2": [0.0, 0.004, 0.015, 0.11, 0.266, 0.574, 0.785, 1.05, 1.349]}, "notes_on_the_results": {"remarks": ["HSE06's highest filled and lowest empty levels at Γ, which may be a defect's, lie 3.50, 4.15, 3.56, 3.34 eV apart in the cells. It puts the six levels on each side of the gap 1.01 eV further apart, on average, than r²SCAN does.", "Tauc's line is fitted to the cells' mean r²SCAN spectrum of independent electrons, raised by that much, where α is 30,000 to 200,000 cm⁻¹. α first reaches 10,000 cm⁻¹ at 3.60 eV and 100,000 cm⁻¹ at 5.75 eV.", "The cells' own indices are 1.802, 1.855, 1.822, 1.868, and those cells' mean density is 3.062 g/cm³."]}, "run_times": ["melt and quench on the learned potential PET-MAD-S 1.6 (with VASP's single points, to correct its pressure), 6 runs (100 atoms): 5,027 to 7,615 s each on 4 vCPUs (AMD EPYC).", "r²SCAN+rVV10 relaxation in VASP, 6 runs (100 atoms): 261 to 478 s each on 16 vCPUs (AMD EPYC, Intel Xeon).", "r²SCAN response to a field in VASP, 4 runs (100 atoms): 1,221 to 2,014 s each on 16 vCPUs (AMD EPYC).", "r²SCAN+rVV10 force constants in VASP, 4 runs (100 atoms): 396 to 745 s each on 16 vCPUs (AMD EPYC).", "r²SCAN+rVV10 elastic constants in VASP, 6 runs (100 atoms): 489 to 1,071 s each on 16 vCPUs (AMD EPYC, Intel Xeon).", "HSE06 levels in VASP, 4 runs (100 atoms): 92 to 197 s each on 16 vCPUs (AMD EPYC, Intel Xeon).", "r²SCAN optical spectrum in VASP, 4 runs (100 atoms): 380 to 681 s each on 16 vCPUs (AMD EPYC, Intel Xeon)."]}